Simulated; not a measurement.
{"formula": "NiO", "space_group": "Fm-3m", "property": "effective masses", "method": {"name": "r²SCAN+U without spin–orbit coupling or phonons, as the bare bands' conductivity masses, averaged over each edge's carriers at 300 K", "program": "The DFT code and BoltzTraP2 26.3.1", "known_error": "We have no test on magnets, whose masses depend strongly on the functional and the U."}, "notes": ["The distance to the next band is the least at one k-point, among the states within 0.1 eV of the edge.", "The masses are averaged over magnetic domains.", "The moments are held in their order, which a real crystal may have lost at 300 K. Another order, even of nearly the same energy, can halve or double a heavy mass.", "These masses can depend strongly on the U, and with the same U two codes differed by a quarter in one of our tests. Real carriers in such a crystal may hop as small polarons, which are left out.", "The remaining notes are on the crystal's structure and ground state.", "In our tests on oxides of divalent Mn or Ni, the gap in r²SCAN with a U was mostly too narrow, by up to 1.8 eV.", "r²SCAN+U can choose the wrong magnetic order, or give one to a crystal that really has none."], "caution": "The crystal's structure or ground state is in some doubt; see the notes after the results.", "structure": {"cell": {"a": 4.183}, "sites": [["Ni", "4a", 0, 0, 0], ["O", "4b", 0.5, 0.5, 0.5]], "relaxed_in": "r²SCAN+U (U = 2.4 eV on Ni)", "starting_structure": "a measured one from the Crystallography Open Database"}, "values": {"electron_mass_mₑ": 1.2, "electron_density_of_states_mass_mₑ": 3.8, "effective_density_of_conduction_states_at_300_K_per_cm3": 1.8e+20, "distance_to_the_next_conduction_band_of_its_spin_eV": 0.67, "hole_mass_mₑ": 1.1, "hole_density_of_states_mass_mₑ": 4.1, "effective_density_of_valence_states_at_300_K_per_cm3": 2e+20, "distance_to_the_next_valence_band_of_its_spin_eV": 0.0}, "measured": ["Measured: hole mass 6 m_e (rocksalt)."], "ground_state": {"method": "r²SCAN+U", "program": "dft", "energy_above_hull_meV_per_atom": 0, "magnetic_order": "antiferromagnetic"}, "notes_on_the_results": {"notes": ["Two bands of one spin meet at the valence top.", "The magnetic cell is twice as large as the crystal's primitive cell. That folds the bands, so the next band can be the same one, brought from another wavevector.", "The remaining notes are on the crystal's structure and ground state.", "The lowest calculated mixture of competing phases rests on the fitted energy of Ni, with which that metal's compounds are usually off by 0.1 eV for each of its atoms, and seldom by over 0.3. Alloys and other metal-rich compounds of Ni are left out in r²SCAN+U, and one of them might lower the mixture."]}, "run_times": {"this_property": ["r²SCAN+U single point with band energies, 6 runs (4 atoms, 1,323 k-points, spin-polarised): from 9 s (bands at 2 k-points) to 18 s (bands at 320 k-points) on 4 vCPUs, summing to 85 s.", "BoltzTraP2, band interpolation and Boltzmann transport (4 atoms, 6 bands, 643 irreducible k-points): 16 s on 4 vCPUs (AMD EPYC).", "Together these used 6.7 vCPU-minutes."]}}